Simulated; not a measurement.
{"formula": "Sr2NiIr3As4", "space_group": "P-4m2", "property": "Bader charges", "method": {"name": "r²SCAN, with Bader's analysis of the density", "program": "our DFT code", "known_error": "In our tests on over 100 crystals, our DFT code's and VASP's mean charges of an element differed by 0.01 e in the median, and by about 0.3 e at most, in perchlorates, where our DFT code's match a calculation with all the electrons."}, "notes": ["Sites are numbered by element in the order of the structure's list, and are given only where an element's atoms differ by 0.05 e or more.", "A Bader charge is not an oxidation state: in a salt it's usually smaller, and in an alloy it also counts how the atoms share the space.", "Our own script averages the atoms' charges, and gives any maximum of the density on a bond between two like atoms of a non-metal or metalloid to those atoms.", "Electrons between the atoms, as in an electride, count as an atom's unless the density has a maximum there.", "The values leave out spin–orbit coupling."], "structure": {"cell": {"a": 4.374, "c": 9.755}, "sites": [["Sr", "2g", 0, 0.5, 0.2533], ["Ni", "1a", 0, 0, 0], ["Ir", "1b", 0.5, 0.5, 0], ["Ir", "2g", 0, 0.5, 0.6167], ["As", "1c", 0.5, 0.5, 0.5], ["As", "1d", 0, 0, 0.5], ["As", "2g", 0, 0.5, 0.8738]], "relaxed_in": "r²SCAN", "starting_structure": "a calculated one from the Alexandria database"}, "values": {"mean_charges_e": {"Sr": 1.4, "Ni": 0.08, "Ir": -0.73, "As": -0.17}, "charges_of_unlike_sites_e": {"Ir1": -0.67, "Ir2": -0.76, "As1": -0.02, "As2": -0.02, "As3": -0.32}, "mean_basin_volumes_Å3": {"Sr": 17.0, "Ni": 14.4, "Ir": 21.9, "As": 18.1}}, "ground_state": {"method": "r²SCAN", "program": "our DFT code", "energy_above_hull_meV_per_atom": 81, "magnetic_order": "none"}, "run_times": {"this_property": ["Our DFT code, r²SCAN single point with Bader charges (10 atoms, 486 k-points): 35 s on 4 vCPUs (AMD EPYC)."]}}